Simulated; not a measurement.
{"step": "CH3C* → CH2C* + H*", "face": "NiAl(100)", "about": "Part of a network of reactions for the thermal atomic layer deposition of NiAl on itself. The slab was cut from the crystal at rev-vdW-DF2's lattice (a = 2.881 Å), and is 8.6 Å thick, with its lowest 57% of atoms held and Al outermost. In rev-vdW-DF2 its surface energy is 26% above that of the lowest face that was tried, (110), at chemical potentials midway between those of the film's equilibria with its two neighbouring solids. In rev-vdW-DF2's tests of this slab with Cl, CO and an adatom, a finer k-mesh than the energies' moved an energy of adsorption by up to 0.02 eV (1.4%), a wider cell (where the site was the same) by 0.007 eV (0.4%), and more held layers by 0.03 eV (1.9%), where the percentages are of those energies' mean size.", "method": "Plane-wave PAW DFT in our DFT code. rev-vdW-DF2 made the structures and vibrations, from starts that learned potentials proposed, and r²SCAN+rVV10, optB88-vdW and RPBE are single points on those structures. optB88-vdW is close kin to rev-vdW-DF2, so their agreement shows little, and RPBE has no dispersion, so it binds large fragments too weakly. A star marks what is adsorbed. Each fragment is alone in its cell on a clean face, where a film that grows is crowded and rough. Energies are electronic, with no zero-point energy unless they say so. The slab is Al48Ni36, with its lowest 48 atoms held, in a cell of 1.00 nm² by 25 Å, with a dipole correction. Its k-mesh is 2×2 shifted for structures and 3×3 shifted for energies, which are extrapolated from a Gaussian smearing of 0.2 eV. Each energy had a search for lower electronic states. rev-vdW-DF2's also tested for a magnet, and the other methods have spin only where it found one. Wavenumbers are with the slab held still, so by the reduced mass the stretch of a bond to one of its atoms is too low, by up to about half where that atom is much the lighter. Reactants and products are each at their lowest found, and apart, from runs that aren't among those timed here. Atoms count as bonded within 1.22 times the sum of their covalent radii plus 0.1 Å, and hollows of different stacking aren't told apart.", "search": "The learned potential PET-MAD began 18 scans and 40 guesses with the bonds half made, and refined the lowest, which it also tried at 24 other places. Another learned potential climbed from 32 copies of the lowest tops. DFT tried 3 of the lowest paths, and a lower one may exist. Moves between sites and conformers are taken to be faster than the step. One calculator jumped between all these structures, which is the likely cause of any warning on its trajectory's energy.", "known_errors": ["Against 15 barriers of small molecules on Ru, Rh, Ir and NiAl, derived from measurements (three are those of functionals that match molecular beams, one of them RPBE), the mean absolute error was 0.41 eV (46% of the mean size) in rev-vdW-DF2, 0.50 (55%) in r²SCAN+rVV10, 0.35 (39%) in optB88-vdW and 0.16 (18%) in RPBE. On average rev-vdW-DF2 put the 7 from the gas 0.56 eV (77%) too low, the 5 splittings on the surface 0.29 eV (31%) too low and the 3 recombinations 0.28 eV (22%) too high. In rev-vdW-DF2, 29 differences between them of over 0.2 eV (0.87 on average) were 58% off, and 86% had the right sign. So rev-vdW-DF2 missed our pass mark (0.2 eV and 25%, with differences under 50% off and 85% right in sign). RPBE met it. Trends between faces are barely tested. No measured case had a halogen, a precursor or a large ligand, or was on Mo or a silicide.", "A random 162 steps were searched again on PET-MAD alone, about three times as hard and from another seed. In rev-vdW-DF2 its top was over 0.1 eV lower (about 14% of a typical barrier) in 24, and that much higher in 11. Only 10 of the lower ones were converged saddles that lead to the products, and those were at most 0.5 eV lower.", "As a test of the program alone, VASP made r²SCAN+rVV10 single points on the same structures for 1099 steps of smaller fragments without spin. Its barriers differed from our DFT code's by a mean 0.004 eV (0.6% of their mean size), and by at most 0.03."], "outcome": "The top is a saddle that was converged on DFT's forces, with a negative curvature along its mode. DFT relaxations from its two sides gave the structures before and after it. Those could stop at 0.05 eV/Å, so either may be a shelf and no true minimum.", "top_above_the_reactants_eV": {"rev-vdW-DF2": 1.3, "r²SCAN+rVV10": 1.39, "optB88-vdW": 1.29, "RPBE": 1.48, "range": "0.19 eV, 14% of their mean size (0.10 eV without RPBE)"}, "reaction_energy_eV": {"rev-vdW-DF2": 0.03, "r²SCAN+rVV10": -0.07, "optB88-vdW": 0.02, "RPBE": 0.3, "range": "0.37 eV, 352% of their mean size (0.10 eV without RPBE)", "signs": "differ, but only by RPBE's"}, "rates": {"about": "By transition-state theory, at kT/h over the highest in free energy of the top and the two sides, with no tunnelling, diffusion or count of equivalent paths. Where two fragments meet, a constant is per site, and is to be multiplied by both coverages. The adsorbate's atoms vibrate harmonically on a rigid slab, with imaginary modes and those under 50 cm⁻¹ raised to that, which understates the entropy of what is loosely bound.", "°C": [200, 300, 400], "forward": {"rev-vdW-DF2_zero_point_change_to_the_top_eV": -0.15, "rev-vdW-DF2_prefactor_over_the_top_at_300_°C_per_s": "1.4e+12", "log10_rate_constant_per_s": {"rev-vdW-DF2": [-0.2, 2.0, 3.5], "r²SCAN+rVV10": [-1.1, 1.3, 2.9], "optB88-vdW": [0.0, 2.1, 3.6], "RPBE": [-2.1, 0.4, 2.2], "range": [2.1, 1.7, 1.4], "range_without_RPBE": [1.1, 0.8, 0.7]}}, "backward": {"rev-vdW-DF2_zero_point_change_to_the_top_eV": -0.01, "rev-vdW-DF2_prefactor_over_the_top_at_300_°C_per_s": "1.1e+13", "log10_rate_constant_per_s": {"rev-vdW-DF2": [-0.4, 1.9, 3.6], "r²SCAN+rVV10": [-2.4, 0.4, 2.3], "optB88-vdW": [-0.3, 2.0, 3.7], "RPBE": [0.6, 2.8, 4.3], "range": [3.0, 2.4, 2.0], "range_without_RPBE": [2.1, 1.6, 1.4]}}}, "in_rev-vdW-DF2": {"apart": {"CH3C*": "C to 4 Al", "CH2C*": "C to 4 Al and 1 Ni; C to 1 Al", "H*": "H to 1 Al"}, "along_the_path": {"before": {"eV_against_the_top_on_the_structures_mesh": -1.32, "parting_C2–H3_Å": 1.1, "bonded": "C to 4 Al"}, "top": {"eV_against_the_top_on_the_structures_mesh": 0.0, "parting_C2–H3_Å": 1.51, "bonded": "C to 2 Al; H to 1 Al"}, "after": {"eV_against_the_top_on_the_structures_mesh": -0.8, "parting_C2–H3_Å": 3.47, "bonded": "C to 2 Al; H to 1 Al"}}, "at_the_top": {"bonds_to_the_slab_Å": {"C1–Al(s)": [1.96, 1.96], "H3–Al(s)": [1.75]}, "own_bonds_Å": {"C1–C2": 1.41, "C2–H4": 1.1, "C2–H5": 1.1}, "bader_charge_e": -1.88, "bader_charges_e": {"C1": -1.44, "C2": -0.04, "H3": -0.44, "H4": 0.03, "H5": 0.01}, "work_function_eV": {"clean": 4.22, "with_it": 4.2}, "largest_move_of_a_slab_atom_Å": 0.16, "wavenumbers_cm-1": "974i 120 185 369 402 435 487 934 983 1041 1221 1400 1450 2931 2994", "structure_Å": "C1 0.00 0.00 1.42; C2 0.63 -0.78 2.40; H3 1.28 -1.99 1.76; H4 0.02 -1.45 3.02; H5 1.53 -0.42 2.93; Al(s) -1.17 -0.83 0.07; Al(s) 0.47 1.40 0.13; Al(s) 1.34 -2.54 0.10"}}, "run_times": ["a search for a fragment's poses with the learned potential PET-MAD (89 atoms): 184 s on 16 vCPUs (AMD EPYC).", "a search for a step's saddles with the learned potential PET-MAD (89 atoms): 724 s on 16 vCPUs (AMD EPYC).", "rev-vdW-DF2 search for a saddle and its ends in our DFT code, with the learned potential PET-MAD choosing the steps (89 atoms): 592 s on 16 vCPUs (AMD EPYC).", "rev-vdW-DF2 relaxation of a slab in our DFT code (84 atoms): 53 s on 16 vCPUs (Intel Xeon).", "rev-vdW-DF2 single point on a slab in our DFT code, with a search for lower electronic states, 3 runs (84 to 89 atoms): 25 to 516 s each on 16 vCPUs (AMD EPYC, Intel Xeon).", "r²SCAN+rVV10 single point on a slab in our DFT code, with a search for lower electronic states, 2 runs (84 to 89 atoms): 214 to 243 s each on 16 vCPUs (Intel Xeon).", "optB88-vdW single point on a slab in our DFT code, with a search for lower electronic states, 2 runs (84 to 89 atoms): 37 to 47 s each on 16 vCPUs (AMD EPYC).", "RPBE single point on a slab in our DFT code, with a search for lower electronic states, 2 runs (84 to 89 atoms): 58 to 66 s each on 16 vCPUs (Intel Xeon).", "searches for saddles and their ends with a learned potential, and not DFT (89 atoms): 15 s on one shared H100.", "rev-vdW-DF2 force constants of an adsorbate by finite differences in our DFT code (89 atoms): 1,023 s on 16 vCPUs (Intel Xeon)."]}